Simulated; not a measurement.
{"formula": "K2CaCuBr5", "space_group": "Cmc2_1", "property": "spin–orbit splittings at the band edges", "method": {"name": "r²SCAN with spin–orbit coupling", "program": "dft", "known_error": "In our tests on 11 semiconductors with no atom heavier than tellurium, r²SCAN's split-off energies were typically 5% under the measured ones (in Carrier and Wei, arXiv:cond-mat/0403409), while its gaps are usually too narrow, and its spin splittings have had only one test against measurement (Sakano et al., arXiv:1205.3005)."}, "notes": ["The bands, and so the gap, were made self-consistent with spin–orbit coupling, with no atom moved.", "Coordinates of k are in the reciprocal axes of the conventional cell.", "The remaining notes are on the crystal's structure and ground state.", "r²SCAN binds monovalent Cu in halides too weakly against divalent Cu and the metal, by 0.3 to 0.5 eV for each Cu atom in our tests against measurement. So it makes the real CuCl, CuBr and CuI unstable, and halides with less Cu too stable.", "r²SCAN+rVV10 puts Cu's and Ag's filled d levels too high, so such a compound's gap is typically 1 to 2 eV too narrow, and can close."], "structure": {"cell": {"a": 4.225, "b": 18.598, "c": 13.401}, "sites": [["K", "4a", 0, 0.1159, 0], ["K", "4a", 0, 0.1201, 0.3542], ["Ca", "4a", 0, 0.1947, 0.6664], ["Cu", "4a", 0, 0.4446, 0.2641], ["Br", "4a", 0, 0.0397, 0.6719], ["Br", "4a", 0, 0.2993, 0.0194], ["Br", "4a", 0, 0.3096, 0.3171], ["Br", "4a", 0, 0.3471, 0.6768], ["Br", "4a", 0, 0.5015, 0.4243]], "relaxed_in": "r²SCAN+rVV10", "starting_structure": "a calculated one from the Alexandria database"}, "values": {"r²SCAN_gap_without_the_coupling_eV": 2.69, "r²SCAN_gap_with_the_coupling_eV": 2.66, "valence_top_at": "near k = (0.03, 0.03, 0)", "conduction_bottom_at": "Γ", "valence_spin_splitting_meV": 19, "valence_spin_splitting_coefficient_α_eV_Å": 0.25, "conduction_spin_splitting_meV": 0, "conduction_spin_splitting_coefficient_α_eV_Å": "under 0.05"}, "ground_state": {"method": "r²SCAN+rVV10", "program": "dft", "energy_above_hull_meV_per_atom": 6, "magnetic_order": "none"}, "notes_on_the_results": {"notes": ["Without the coupling, neither edge is a threefold level that lies clear of the other bands, so no split-off energy is given.", "Spins at the valence edge: the band's two branches lie 19 meV apart. The edge lies 0.042 Å⁻¹ from Γ, where time reversal makes them meet, and 4.2 meV higher than the band there. Near Γ they part by 2αk, with a linear coefficient α of 0.25 eV Å along [1 0 0] and next to nothing across it. The spins keep mostly to one axis, along [0 1 0]. Their component along it makes up 100% of their squared length, with each direction of k weighted by its splitting squared. Rashba's pattern makes up 49% of the spins' squared length, with the same weights.", "Spins at the conduction edge: the band's two branches lie within 1 meV of each other. Near Γ they have no splitting that is linear in k, or one with a coefficient under 0.05 eV Å. The fit gives about 0.025, which is too small to be resolved here."]}, "run_times": {"this_property": ["r²SCAN single point, 2 runs (18 atoms): 24 s (20 k-points) and 54 s (80 k-points) on 4 vCPUs (Intel Xeon).", "r²SCAN single point with band energies (18 atoms, 20 k-points, bands at 54 k-points): 28 s on 16 vCPUs (Intel Xeon).", "r²SCAN single point with band energies (18 atoms, 20 k-points, bands at 5 k-points): 15 s on 4 vCPUs (Intel Xeon).", "r²SCAN+SOC single point with band energies (18 atoms, 20 k-points, with a search for the band edges over many further k-points): 4.3 min on 16 vCPUs (Intel Xeon).", "Together these used 82 vCPU-minutes."]}}